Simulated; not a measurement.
{"formula": "YNi2B2C", "space_group": "I4/mmm", "property": "relaxed structure and ground state", "method": {"name": "optB86b-vdW", "program": "VASP 6.6.1", "in_general": "The crystal is relaxed with density functional theory in VASP, a plane-wave PAW code, using optB86b-vdW, a nonlocal van der Waals functional, with spin. DFT starts from a learned potential's guess (PET-MAD or PET-OMat) where that lies near the starting structure, and from the starting structure too where the guess goes far. A few collinear magnetic orders are tried wherever a moment survives, and the relaxation keeps the starting symmetry unless such an order lowers it. All this is at 0 K, for perfectly ordered crystals, without zero-point energy, spin–orbit coupling or a Hubbard U. VASP gives the energies, forces and stresses, and our own optimiser moves the atoms and the cell, with the stress corrected for the finite cutoff."}, "structure": {"cell": {"a": 3.528, "c": 10.367}, "sites": [["Y", "2a", 0, 0, 0], ["Ni", "4d", 0, 0.5, 0.25], ["B", "4e", 0, 0, 0.3559], ["C", "2b", 0, 0, 0.5]], "relaxed_in": "optB86b-vdW", "starting_structure": "a calculated one from the Materials Project", "before_relaxation": {"space_group": "I4/mmm", "cell": {"a": 3.549, "c": 10.373}, "sites": [["Y", "2a", 0, 0, 0], ["Ni", "4d", 0, 0.5, 0.25], ["B", "4e", 0, 0, 0.3561], ["C", "2b", 0, 0, 0.5]]}}, "values": {"volume_Å3_per_atom": 10.76, "density_g_per_cm3": 6.17, "formation_energy_eV_per_atom": -0.564, "band_gap_eV": 0.0, "magnetic_order": "none"}, "notes_on_the_results": {"notes": ["Relaxed YNi₂B₂C: space group I4/mmm, 6 atoms in the primitive cell, 10.76 Å³ per atom, 6.17 g/cm³", "Neighbours: Y has 4 C at 2.50 Å, 8 B at 2.91 Å, 8 Ni at 3.14 Å and 4 Y at 3.53 Å. Ni has 4 B at 2.08 Å, 4 Ni at 2.50 Å and 4 Y at 3.14 Å [NiB₄ tetrahedron, angles 106 to 116°]. B has 1 C at 1.49 Å and 4 Ni at 2.08 Å. C has 2 B at 1.49 Å (180° apart) and 4 Y at 2.50 Å.", "Formation energy: −0.564 eV per atom, from hcp Y (space group P6_3/mmc), ferromagnetic fcc Ni (space group Fm-3m), α-rhombohedral B (space group R-3m) and graphite (space group P6_3/mmc).", "Magnetism: no moments. No lower state came from starting with parallel or opposed spins.", "Band gap (optB86b-vdW): none, so it is a metal. The density of states at the Fermi level, averaged over about 0.1 eV, is 0.56 per eV per atom."]}, "run_times": {"this_calculation": ["VASP, optB86b-vdW single point, 12 runs: from 24 s (6 atoms, 392 k-points, light settings) to 3.7 min (12 atoms, 196 k-points, spin-polarised, light settings) on 16 vCPUs, summing to 17 min.", "The learned potential PET-OMat, finite-difference Hessian to precondition DFT's relaxation (6 atoms): 9 s on 4 vCPUs (AMD EPYC).", "VASP, optB86b-vdW relaxation (6 atoms, 288 k-points, 3 steps): 1.7 min on 16 vCPUs (Intel Xeon).", "VASP, optB86b-vdW single point with band energies (6 atoms, 800 k-points, bands at 172 k-points): 75 s on 16 vCPUs (Intel Xeon).", "Together these used 5.4 vCPU-hours."]}}